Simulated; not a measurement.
{"formula": "Zr2CuZn", "space_group": "P4/mmm", "property": "electric field gradients and quadrupole couplings", "method": {"name": "r²SCAN", "program": "dft", "known_error": "In our tests on 74 crystals, 83 quadrupole couplings of various elements lay typically 10% from the measured ones, and within 25% four times in five, though small ones can be far off."}, "notes": ["The gradients are for atoms at rest. Vzz is the tensor's principal value of largest size. A coupling is the size of eQVzz/h, for the isotope's tabulated quadrupole moment Q (Stone, IAEA, INDC(NDS)-0833, 2021)."], "caution": "Some of these results are doubtful; see the notes after them.", "values": {"sites": {"Zr": {"Vzz_1e21_V_per_m2": -1.02, "asymmetry": 0.0, "isotope": "91Zr", "quadrupole_coupling_size_MHz": 4.36, "highest_NQR_line_MHz": 1.31}, "Cu": {"Vzz_1e21_V_per_m2": -1.86, "asymmetry": 0.0, "Vzz_axis": "along c", "isotope": "63Cu", "quadrupole_coupling_size_MHz": 9.87, "highest_NQR_line_MHz": 4.94}, "Zn": {"Vzz_1e21_V_per_m2": -0.7, "asymmetry": 0.0, "isotope": "67Zn", "quadrupole_coupling_size_MHz": 2.08, "highest_NQR_line_MHz": 0.623}}}, "structure": {"cell": {"a": 3.255, "c": 6.715}, "sites": [["Zr", "2g", 0, 0, 0.2448], ["Cu", "1c", 0.5, 0.5, 0], ["Zn", "1d", 0.5, 0.5, 0.5]], "relaxed_in": "r²SCAN", "starting_structure": "a calculated one from the Alexandria database"}, "ground_state": {"method": "r²SCAN", "program": "dft", "energy_above_hull_meV_per_atom": 46, "magnetic_order": "none"}, "notes_on_the_results": {"notes": ["By Löwdin's projections, Cu's d orbitals hold 9.66 electrons, and dxy + dx²−y² − (dxz + dyz)/2 − dz² is −0.02, with z along the axis of Vzz. These counts move charge from anions to cations, so they compare only between sites with like neighbours, and to about 0.03 electron. A positive imbalance makes Vzz more positive, but uneven p orbitals, which aren't counted, often outweigh it.", "At Zr and Zn, a coarser mesh of k-points may change the gradient by up to a quarter, or by 0.04 × 10²¹ V/m² where it is small."]}, "run_times": {"this_property": ["r²SCAN single point with electric field gradients (4 atoms, 13,824 k-points): 13 s on 16 vCPUs (AMD EPYC).", "r²SCAN single point with electric field gradients (4 atoms, 5,408 k-points): 25 s on 4 vCPUs (AMD EPYC).", "r²SCAN single point (4 atoms, 2,800 k-points): 20 s on 4 vCPUs (AMD EPYC).", "Together these used 6.5 vCPU-minutes."]}}